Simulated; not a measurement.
{"formula": "Na3La2PuS6", "space_group": "C2/m", "property": "refractive index and optical absorption", "method": {"name": "r²SCAN+rVV10 by independent particles, moved to HSE06's gap, without excitons, local fields, phonons or spin–orbit coupling", "program": "dft", "known_error": "We have no test on magnets, and in our tests on 54 other crystals with direct gaps over 1.2 eV, it missed the refractive index measured below the gap by 3% on average."}, "notes": ["Spin–orbit coupling, which is left out, splits a partly filled f shell, and may change the gap and this spectrum markedly.", "The onsets share the error of HSE06's gap. We have no test on such magnets, and in our tests on four magnetic dioxides of actinides HSE06 missed the measured gap by 0.3 eV on average.", "Coordinates of k are in the reciprocal axes of the conventional cell.", "The remaining notes are on the crystal's structure and ground state.", "A partly filled 5f shell has several states in r²SCAN, and a calculation can end in one that is up to 0.1 eV per atom above the lowest, with another gap and another ranking of the magnetic orders.", "r²SCAN puts the filled 5f levels of plutonium too high and the empty ones too low, so the real gap may be much wider than r²SCAN's.", "With spin–orbit coupling a gap in r²SCAN+rVV10 is usually too narrow, so it needn't be nearer the real one than the gap without.", "r²SCAN+rVV10 can choose the wrong magnetic order, or give one to a crystal that really has none."], "caution": "Some of these results are doubtful; see the notes after them.", "values": {"refractive_index_at_long_wavelengths": 2.15, "electronic_permittivity": 4.6, "refractive_index_at_589_nm": 2.23, "refractive_index_at_589_nm_by_polarisation": {"nearly perpendicular to the ab plane": 2.11, "along b": 2.28, "at 3° from a": 2.29}, "birefringence_at_long_wavelengths": 0.145, "birefringence_at_589_nm": 0.175, "abbe_number": null, "onset_of_direct_absorption_at_1_per_μm_eV": 2.91, "onset_above_band_gap_eV": 0.38, "onset_of_direct_absorption_at_10_per_μm_eV": 4.21, "direct_absorption_at_589_nm_per_μm": 0, "efficiency_of_an_ideal_solar_cell_0.5_μm_thick_by_direct_absorption_percent": 4.3}, "structure": {"cell": {"a": 7.222, "b": 12.472, "c": 6.969, "beta": 110.16}, "sites": [["Na", "2a", 0, 0, 0], ["Na", "4g", 0, 0.334, 0], ["La", "4h", 0, 0.1667, 0.5], ["Pu", "2d", 0, 0.5, 0.5], ["S", "4i", 0.2526, 0, 0.7362], ["S", "8j", 0.2423, 0.3372, 0.7377]], "relaxed_in": "r²SCAN+rVV10", "starting_structure": "a calculated one from the Alexandria database"}, "ground_state": {"method": "r²SCAN+rVV10", "program": "dft", "energy_above_hull_meV_per_atom": 2, "magnetic_order": "ferromagnetic", "kind_of_order_is_decided_in_this_method": false}, "notes_on_the_results": {"notes": ["Every transition is moved up by 1.74 eV, which makes the least direct gap 2.71 eV, as in HSE06. The band gap in HSE06 is 2.53 eV, and without phonons nothing is absorbed between the two.", "The transition across r²SCAN+rVV10's least direct gap, at a point near k = (0, 0.7, 0), is forbidden or nearly so: its Kane energy 2|p|²/m is under 0.01 eV. The first transition at that point whose mean Kane energy is 1 eV or more lies 2.52 eV higher.", "Some polarisation reaches 1 per μm at 2.88 eV, and at 3.02 eV all of them do, a spread of 0.14 eV. The first polarisation lies nearly perpendicular to the bc plane and the last at 19° from c, 68° apart. In between, the strongest absorption falls back to 1.4 per μm, at 2.94 eV.", "Up to 10 eV, the mean ε₂, smoothed by 0.1 eV, has peaks of 1.8 at 4.6 eV, 5.5 at 5.8 eV, 6.0 at 6.6 eV and 8.1 at 8.9 eV.", "The mean index rises by 0.0707 from 656 to 486 nm, for an Abbe number of 17.4, which doesn't count, since the crystal absorbs at or near those wavelengths.", "Sunlight (AM1.5G) offers 5.8 mA/cm² above the band gap of 2.53 eV, of which a film 500 nm thick on a mirror, with no reflection at its front, absorbs 2.1 by direct transitions. With only the radiative loss of a perfect absorber with that gap, a film's efficiency would be 4.3%. That is as uncertain as the absorption near the edge.", "The shift exceeds the gap that it corrects, so the strength of the absorption near the edge is uncertain. Where that absorption is strong, the index is uncertain too, even at long wavelengths. In a magnet one shift for all transitions is crude, and those within an ion's own shell, which colour many such crystals, are missing. With Pu, spin–orbit coupling could lower the edge by anything from almost nothing to about 1.2 eV, and no value from this spectrum is corrected for that. If p, d or f levels of Pu form a band edge, spin–orbit coupling mixes them, which can brighten a weak or forbidden transition, though not one that parity forbids, and can shrink the spread between polarisations. r²SCAN+rVV10 misplaces the f levels of La and Pu, so the transitions from or to them are unreliable.", "The remaining notes are on the crystal's structure and ground state.", "The ground state's moments on plutonium are the spins alone, without the orbital moments that spin–orbit coupling brings. The real moments on plutonium, and their order, may be quite different, or they may vanish.", "The magnetic order is undecided, since the lowest states are too close to rank with confidence."]}, "run_times": {"this_property": ["HSE06 single point with band energies, 2 runs (12 atoms, 3×3×3 k-mesh, bands at 8 k-points, spin-polarised): 5.0 to 6.6 min each on 16 vCPUs (Intel Xeon).", "PBEsol+U single point, 2 runs (12 atoms, 12 k-points, spin-polarised): 10 to 25 s each on 4 vCPUs (Intel Xeon).", "PBEsol+U search for the lowest filling of the orbitals (12 atoms, 12 k-points, spin-polarised, light settings): 51 s on 4 vCPUs (Intel Xeon).", "r²SCAN+rVV10 single point with independent-particle optics, 2 runs (12 atoms, 192 k-points, spin-polarised): 82 s (1 k-point for the optics, 55 empty bands) and 12 min (91 empty bands, k·p interpolation between the k-points) on 16 vCPUs (Intel Xeon).", "Together these used 6.7 vCPU-hours."]}}